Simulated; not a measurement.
{"formula": "Ag2I2Cl5", "space_group": "C2/m", "property": "Bader charges", "method": {"name": "r²SCAN+rVV10, with Bader's analysis of the density", "program": "our DFT code", "known_error": "In our tests on over 100 crystals, our DFT code's and VASP's mean charges of an element differed by 0.01 e in the median, and by about 0.3 e at most, in perchlorates, where our DFT code's match a calculation with all the electrons."}, "notes": ["Sites are numbered by element in the order of the structure's list, and are given only where an element's atoms differ by 0.05 e or more.", "A Bader charge is not an oxidation state: in a salt it's usually smaller, and in an alloy it also counts how the atoms share the space.", "Our own script averages the atoms' charges, and gives any maximum of the density on a bond between two like atoms of a non-metal or metalloid to those atoms.", "Electrons between the atoms, as in an electride, count as an atom's unless the density has a maximum there.", "The values leave out spin–orbit coupling."], "caution": "The crystal's structure or ground state is in some doubt; see the notes after the results.", "values": {"mean_charges_e": {"Ag": 0.69, "I": 0.46, "Cl": -0.46}, "charges_of_unlike_sites_e": {"Cl1": -0.53, "Cl2": -0.4, "Cl3": -0.49}, "mean_basin_volumes_Å3": {"Ag": 19.1, "I": 38.1, "Cl": 30.6}}, "structure": {"cell": {"a": 14.93, "b": 5.074, "c": 10.058, "beta": 131.28}, "sites": [["Ag", "4i", 0.1331, 0, 0.3925], ["I", "4i", 0.1145, 0, 0.8698], ["Cl", "2a", 0, 0, 0], ["Cl", "4i", 0.1989, 0, 0.7311], ["Cl", "4i", 0.3576, 0, 0.5935]], "relaxed_in": "r²SCAN+rVV10", "starting_structure": "a calculated one from the Alexandria database"}, "ground_state": {"method": "r²SCAN+rVV10", "program": "our DFT code", "energy_above_hull_meV_per_atom": 92, "magnetic_order": "none"}, "notes_on_the_results": {"notes": ["The basins leave out 6% of the cell, where the density is under 0.001 electrons per bohr³.", "The remaining notes are on the crystal's structure and ground state.", "By the formula's charges, there are holes on its Ag or its anions, which r²SCAN+rVV10 may spread too far. So the real crystal may have moments or a gap, as most other salts with such holes do in our calculations."]}, "run_times": {"this_property": ["Our DFT code, r²SCAN+rVV10 single point with Bader charges (9 atoms, 375 k-points): 22 s on 16 vCPUs (Intel Xeon)."]}}